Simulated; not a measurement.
{"kind": "the pinning of a ferroelectric domain wall by a point defect", "material": "HfO₂", "phase": "the polar orthorhombic phase (Pca2₁), with its long axis a, its polar and spacer layers of oxygen stacked along b, and its polar axis c. Its non-polar parent is taken as the cubic fluorite", "condition": "on its own relaxed lattice", "wall": "180° wall on (010), with the tetragonal pattern reversed and the polar layers in register, which is locally Pbca", "domains": "B is A under the operation (a,b,−c) about a cation's site of the cubic fluorite. The tetragonal pattern is the oxygen columns' alternating shift along a.", "route": "As the wall moves, the threefold oxygens pass through the cations' plane, into the next tetrahedron along c. A layer that is half switched shears towards the monoclinic phase, and isn't counted as a form of this wall.", "defect": "Ce in place of Hf, neutral", "site": "at (0, 0, 0) of the non-polar parent's cell", "method": "Plane-wave PAW DFT at 0 K, with no applied field and no zero-point energy, in our DFT code, whose builds are named with the runs below. The main method is r²SCAN+rVV10, on whose forces the structures were relaxed. The periodic cell has 168 sites and two walls, and is 35 Å long. Its vectors are held at the clean cell's, midway through a step. The defect repeats every 7.3 Å along the wall, one to 53 Å², and every energy is for that area. One wall was put at 4 places, 5.0 Å apart. At each, the defect began on its own site, wherever the switching had carried that, and its diffusion wasn't searched. Deep in a domain the defect lies 11.3 Å or more from either wall. Each time DFT relaxed it, the learned potential PET-MAD then relaxed 11 shaken copies, and DFT tried the lowest other forms that it found, and those from the wall's other places, if any. PET-MAD also relaxed up to 10 starts each time with one nearby oxygen moved by about 1 Å. DFT tried up to three low forms from those, and any like forms from the other places, short of a hop, which lowered none of the structures. A wall's stated distance leaves out any slide or lean of under a fifth of a step. At its lowest place, the host's moves and any empty site count from a clean cell whose wall lies only about there, which can shift them by 0.1 Å or more. A climbing elastic band joins each place to the next. It began on the clean wall's path, and on another too where PET-MAD found a lower one from other orders of the moving rows. The values in r²SCAN, PBEsol, LDA and HSE06 are single points on the main method's structures, stretched to each one's own lattice, which tend to agree better than separate relaxations would. Our DFT code's energies are on a shifted 2×2×1 k-mesh, at a cutoff of 540 eV (510 in HSE06). Its search for lower electronic states was on for each of those points, which were closed shells, without spin.", "numerical_checks": "For 55 cases in AlN, GaN and ZnO, a cell of 1.5 or 2 times the area, with longer columns, changed 54 bindings by 0.012 eV on average (7% of their mean size, and 0.15 eV at most, though some under 0.04 eV rose by half or more), and one by 0.22 eV, or 46% (GaN's N vacancy with a charge of +3, which took another form in the wider cell). But the barrier through the defect, less the clean wall's, fell in 46 of the 47 that have one, on average by about 100% of its mean size, and in nine enough to change its sign. For three defects in PbTiO₃, at 2.25 times the area, those two changes were 27% and 87%. For six at HfO₂'s Pbca wall, at twice the area, they were 7% and 104%, and for a charged vacancy the second changed sign. At another of HfO₂'s (010) walls three bindings fell by 8 to 38%, most for a charged vacancy that had held the wall partway through a step. So barriers, and such bindings, hold only for the cell that is named. Other walls of fluorites, and the niobates, hadn't been compared so. In 16 cases VASP's bindings on the same structures differed by 4% on average. Three times as many shaken copies changed none of 15 defects in AlN, HfO₂ and PbTiO₃ by over 1 meV, but shakes can miss a lower form altogether. Only fluorites can have had such starts, and the method says if they did. ", "series": ["The 180° wall on (010), with the tetragonal pattern reversed and the polar layers in register, which is locally Pbca, moving so that the threefold oxygens pass through the cations' plane, into the next tetrahedron along c, in HfO₂, on its own relaxed lattice, with a defect at (0, 0, 0) of the non-polar parent's cell, in a supercell of 168 sites, changing the defect", "The 180° wall on (010), with the tetragonal pattern reversed and the polar layers in register, which is locally Pbca, moving so that the threefold oxygens pass through the cations' plane, into the next tetrahedron along c, in HfO₂, with Ce in place of Hf, neutral, at (0, 0, 0) of the non-polar parent's cell, changing the cell's width", "The 180° wall on (010), with the tetragonal pattern reversed and the polar layers in register, which is locally Pbca, moving so that the threefold oxygens pass through the cations' plane, into the next tetrahedron along c, with Ce in place of a cation, neutral, at (0, 0, 0) of the non-polar parent's cell, in a supercell of 168 sites, changing the crystal"], "lab_check": "No measured wall energy, barrier or binding energy was found for HfO₂ or ZrO₂, so these values are unchecked. Of the first twelve 180° walls calculated in Hf₀.₅Zr₀.₅O₂, the main method's lowest is the one that is locally Pbca, which is the one that has been imaged (PMC8814215). That is a weak test, since earlier calculations agree. A preprint's line scans find more La at two of HfO₂'s walls than in the domains (arXiv:2603.15041), and our mark, set beforehand, was that La paired with a vacancy binds by over 0.05 eV at more than half of the walls. It does so at four of the six that were calculated, one of them by only 0.07 eV, and the other two give no binding, since the vacancy hops. That too is weak, as it tests only a sign, and our rule for telling a hop was settled after those runs.", "frame": "The wall lies in the xy plane, with the domain A above it and B below, and a step moves it upwards, so that B grows. From the non-polar parent, A's cations are shifted against its anions towards +x, and B's towards −x, and at a 90° wall both towards +z as well. A row is a line of atoms along x.", "meanings": "The binding energy is how far the lowest of the wall's places lies below the defect deep in the domain that it prefers. It's about zero or negative for a defect that repels the wall. The highest climb is the largest rise from any place to a later one as the wall passes, where steps beyond those calculated are taken to have the clean barrier.", "binding_energy_eV": {"r²SCAN+rVV10": 0.018, "r²SCAN": 0.018, "PBEsol": 0.014, "LDA": 0.014, "HSE06": 0.012}, "energy_deep_in_B_less_that_deep_in_A_eV": {"r²SCAN+rVV10": 0.0, "r²SCAN": 0.0, "PBEsol": 0.0, "LDA": 0.0, "HSE06": 0.001}, "clean_wall's_barrier_eV": {"r²SCAN+rVV10": 0.826, "r²SCAN": 0.856, "PBEsol": 0.806, "LDA": 0.84, "HSE06": 0.93}, "barrier_of_the_step_through_the_defect_upwards_and_downwards_eV": {"r²SCAN+rVV10": [0.933, 0.877], "r²SCAN": [0.974, 0.925], "PBEsol": [0.909, 0.86], "LDA": [0.932, 0.878], "HSE06": [1.04, 1.0]}, "highest_climb_to_pass_the_defect_upwards_and_downwards_eV": {"r²SCAN+rVV10": [0.933, 0.914], "r²SCAN": [0.974, 0.956], "PBEsol": [0.909, 0.895], "LDA": [0.94, 0.926], "HSE06": [1.04, 1.027]}, "agreement": "Every method puts the defect's binding energy to the wall within 0.02 of zero. The methods agree on the sign of the barrier of the step through the defect, as the mean of its two directions, less the clean wall's, and span 31% of the largest value. The methods agree on the sign of the highest climb to pass the defect, in the harder direction, less the clean wall's barrier, and span 15% of the largest value.", "as_the_wall_passes": {"states": ["defect deep in A", "wall 8.8 Å below the defect", "top of band 1", "wall 3.8 Å below the defect", "top of band 2", "wall 1.2 Å above the defect", "top of band 3", "wall 6.3 Å above the defect", "defect deep in B"], "energies_eV": {"r²SCAN+rVV10": [0.0, -0.003, 0.785, -0.018, 0.915, 0.037, 0.907, 0.008, 0.0], "r²SCAN": [0.0, -0.003, 0.815, -0.018, 0.956, 0.031, 0.931, 0.009, 0.0], "PBEsol": [0.0, -0.002, 0.77, -0.014, 0.895, 0.035, 0.884, 0.008, 0.0], "LDA": [0.0, -0.003, 0.802, -0.014, 0.918, 0.041, 0.926, 0.008, 0.0], "HSE06": [0.0, -0.001, 0.895, -0.012, 1.028, 0.028, 1.0, 0.009, 0.001]}}, "in_r²SCAN+rVV10": {"clean_wall_energy_mJ_per_m2": -39, "single_domain": {"lattice_Å": {"a": 5.231, "b": 5.018, "c": 5.043}, "change_of_polarisation_as_the_wall_passes_by_Berry_phases_µC_per_cm2": 136.1}, "deep_in_A": {"Ce in place of Hf": {"distances_to_the_nearest_counter_ions_Å": [2.12, 2.21, 2.26, 2.26, 2.34, 2.34, 2.35, 3.03], "Bader_charge": 2.41}, "furthest_move_of_a_host_atom": "O, by 0.18 Å"}, "deep_in_B": {"Ce in place of Hf": {"distances_to_the_nearest_counter_ions_Å": [2.12, 2.22, 2.26, 2.26, 2.34, 2.34, 2.35, 3.02], "Bader_charge": 2.41}, "furthest_move_of_a_host_atom": "O, by 0.18 Å"}, "at_the_lowest_of_the_wall's_places": {"Ce in place of Hf": {"distances_to_the_nearest_counter_ions_Å": [2.13, 2.22, 2.25, 2.27, 2.34, 2.34, 2.35, 3.08], "Bader_charge": 2.41}, "furthest_move_of_a_host_atom": "O, by 0.18 Å"}}, "from_the_last_filled_level_to_the_first_empty_one_on_the_k-mesh_deep_in_A_deep_in_B_and_at_the_lowest_place_eV": {"r²SCAN+rVV10": [2.52, 2.52, 2.49], "HSE06": [4.1, 4.1, 4.06], "with_the_walls_and_no_defect": {"r²SCAN+rVV10": 5.1, "HSE06": 6.25}}, "structure_in_r²SCAN+rVV10": {"about": "The atoms within 3.9 Å of the defect at the lowest of the wall's places, in Å from it.", "atoms": ["Ce 0.000 0.000 0.000", "O 0.782 -0.784 -1.823", "O -1.286 -1.407 1.129", "O 0.755 1.904 -0.938", "O -1.989 0.610 -0.916", "O 1.321 -1.561 1.136", "O 1.330 1.186 1.515", "O -1.275 1.301 1.480", "O -1.732 -1.975 -1.602", "O 3.193 0.568 -0.903", "Hf -2.511 2.352 0.081", "Hf 2.567 2.330 0.095", "O 0.640 -3.331 -0.870", "Hf -2.520 -0.281 2.444", "Hf 2.556 -0.285 2.433", "Hf 0.018 -2.589 2.456", "O 0.705 -0.796 3.407", "Hf 0.034 2.678 2.415", "Hf -2.478 -0.300 -2.657", "Hf 0.077 -2.564 -2.666", "Hf 2.633 -0.300 -2.658", "Hf 0.066 2.694 -2.657", "Hf -2.476 -2.901 0.095", "Hf 2.532 -2.879 0.081"]}, "run_times": ["r²SCAN+rVV10 relaxation of the unit cell in our DFT code, with starts or steps proposed by the learned potential PET-MAD, and its Berry phases (12 atoms): 73 s on 8 vCPUs (AMD EPYC).", "r²SCAN+rVV10 relaxations and elastic bands of a clean wall in our DFT code, with starts or steps proposed by the learned potential PET-MAD (84 atoms): 2,595 s on 8 vCPUs (AMD EPYC).", "r²SCAN+rVV10 single points in our DFT code, with a search for lower electronic states, 2 runs (84 to 168 atoms): 558 to 1,245 s each on 8 vCPUs (AMD EPYC).", "r²SCAN+rVV10 relaxations and elastic bands of the clean wall in the defect's cell, in our DFT code, with starts or steps proposed by the learned potential PET-MAD (168 atoms): 2,444 s on 16 vCPUs (AMD EPYC).", "r²SCAN+rVV10 relaxations of the defect with the wall at one place, in our DFT code, with starts or steps proposed by the learned potential PET-MAD, 6 runs (168 atoms): 182 to 534 s each on 16 vCPUs (AMD EPYC, Intel Xeon).", "r²SCAN+rVV10 relaxations in our DFT code, where the defect's forms at the wall's places differed, from each other's: 6 s on 16 vCPUs (AMD EPYC).", "a search by the learned potential PET-MAD for forms of the defect with one anion moved far, and r²SCAN+rVV10 relaxations in our DFT code of any low ones, 6 runs: 95 to 394 s each on 16 vCPUs (AMD EPYC, Intel Xeon).", "r²SCAN+rVV10 elastic bands of one step of the wall, in our DFT code, with starts or steps proposed by the learned potential PET-MAD, 3 runs (168 atoms): 1,551 to 2,369 s each on 16 vCPUs (AMD EPYC, Intel Xeon).", "r²SCAN relaxation of the unit cell in our DFT code, with starts or steps proposed by the learned potential PET-MAD, and its Berry phases (12 atoms): 61 s on 8 vCPUs (AMD EPYC).", "r²SCAN single points in our DFT code, with a search for lower electronic states (168 atoms): 1,211 s on 8 vCPUs (AMD EPYC).", "PBEsol relaxation of the unit cell in our DFT code, with starts or steps proposed by the learned potential PET-MAD, and its Berry phases (12 atoms): 63 s on 8 vCPUs (AMD EPYC).", "PBEsol single points in our DFT code, with a search for lower electronic states (168 atoms): 417 s on 8 vCPUs (AMD EPYC).", "LDA relaxation of the unit cell in our DFT code, with starts or steps proposed by the learned potential PET-MAD, and its Berry phases (12 atoms): 55 s on 8 vCPUs (AMD EPYC).", "LDA single points in our DFT code, with a search for lower electronic states (168 atoms): 275 s on 8 vCPUs (AMD EPYC).", "HSE06 relaxation of the unit cell in our DFT code, with starts or steps proposed by the learned potential PET-MAD (12 atoms): 63 s on 8 vCPUs (AMD EPYC).", "HSE06 single points in our DFT code, with a search for lower electronic states (168 atoms): 107 s on one H200.", "r²SCAN+rVV10 single points in our DFT code, with a search for lower electronic states (168 atoms): 5,163 s on 16 vCPUs (Intel Xeon).", "r²SCAN single points in our DFT code, with a search for lower electronic states (168 atoms): 5,054 s on 16 vCPUs (Intel Xeon).", "PBEsol single points in our DFT code, with a search for lower electronic states (168 atoms): 4,278 s on 16 vCPUs (Intel Xeon).", "LDA single points in our DFT code, with a search for lower electronic states (168 atoms): 2,173 s on 16 vCPUs (Intel Xeon).", "HSE06 single points in our DFT code, with a search for lower electronic states (168 atoms): 279 s on one H100."]}